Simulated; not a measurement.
{"formula": "Co3Zn2", "space_group": "R-3m", "property": "orbital make-up of the electronic states", "method": {"name": "r²SCAN, with Löwdin's projections of the states", "program": "our DFT code", "known_error": "In our tests on 61 crystals, our DFT code and VASP agreed within 0.05 eV on a centre and 1 point on a share nine times in ten, but another choice of orbitals often changes a share by 10 to 60% of itself, and typically moves a centre by 0.1 eV, or by 0.3 for an early metal's d and 0.7 for a metal's p."}, "notes": ["Our DFT code projects the states on free atoms' orbitals, made orthogonal by Löwdin's method, and our own script averages over energy, so counts and shares are approximate.", "A shell's centre is the mean energy of the middle 80% of its filled states, over all its element's atoms, and its marks are the means around their 10% and 90% points. Its count includes its share of the bonds, so a formally empty shell has one too.", "In our tests against measurement (in arXiv:1505.05245 and arXiv:2007.11150), r²SCAN put the d states of Zn and Cd 1.6 to 3.2 eV too high.", "Energies are from the Fermi level, and states are counted down to −12 eV, or −17 for Zn 3d. A shell may have gaps between its marks, so its centre is a mean and needn't be a level. Weight in a distant band can pull a mark far out, and the centre too.", "Densities of states are of both spins, and are converged to about 5%, except beside narrow peaks and in dips. Those at the Fermi level are averaged over about 0.1 eV, so beside a steep edge they take in its tail.", "The rest of the states lies in shells that aren't named, such as most elements' outer s, or in no orbital, as between the atoms. Most metals' empty p shells aren't projected on, so their neighbours' counts and shares take in part of that weight.", "The remaining notes are on the crystal's structure and ground state.", "r²SCAN puts the magnetic metals Cr, Fe and Co too low in energy beside many of their compounds, so one that has been made can seem unstable, most of all where that element is among its competing phases.", "r²SCAN can give a metal moments that are too large, or that the real one lacks, and can choose the wrong order."], "caution": "The crystal's structure or ground state is in some doubt; see the notes after the results.", "structure": {"cell": {"a": 2.548, "c": 31.326}, "sites": [["Co", "3a", 0, 0, 0], ["Co", "6c", 0, 0, 0.1975], ["Zn", "6c", 0, 0, 0.4015]], "relaxed_in": "r²SCAN", "starting_structure": "a calculated one from the Alexandria database"}, "values": {"filled_shells": {"Co 3d": {"electrons_per_atom": 7.8, "centre_eV": -2.66, "lower_mark_eV": -4.6, "upper_mark_eV": -0.8}, "Zn 3d": {"electrons_per_atom": 10.0, "centre_eV": -7.95, "lower_mark_eV": -8.6, "upper_mark_eV": -7.2}}, "states_at_the_fermi_level_per_eV_per_atom": 0.55, "mean_states_per_eV_per_atom_in_ranges_from_the_fermi_level": {"−1.5 to 0 eV": 0.83, "−0.3 to 0 eV": 0.5, "0 to 0.3 eV": 0.63, "0 to 1.5 eV": 0.79}, "shares_at_the_fermi_level_percent": {"Co 3d": 78, "Zn 3d": 1, "the rest": 21}, "states_at_the_fermi_level_per_eV_per_atom_of_its_element": {"Co 3d": 0.72, "Zn 3d": 0.012}}, "ground_state": {"method": "r²SCAN", "program": "our DFT code", "energy_above_hull_meV_per_atom": 86, "magnetic_order": "ferrimagnetic", "kind_of_order_is_decided_in_this_method": false}, "notes_on_the_results": {"notes": ["Within 1.5 eV of the Fermi level the density of states, per eV and atom and averaged over about 0.1 eV, is highest (1.34) at −1.45 eV. Within 1.5 eV of the Fermi level it is lowest (0.48) at −0.20 eV.", "The remaining notes are on the crystal's structure and ground state.", "The magnetic order is undecided, since the lowest states are too close to rank with confidence."]}, "run_times": {"this_property": ["Our DFT code, r²SCAN single point with density of states (5 atoms, 16×16×16 k-mesh, 30×30×30 k-mesh for the density of states, spin-polarised): 50 s on 16 vCPUs (AMD EPYC)."]}}